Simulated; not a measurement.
{"material": "amorphous Zr₇₆Si₁₅Sr₉ oxide", "nominal_atomic_percent": {"O": 65.64, "Si": 5.15, "Sr": 3.09, "Zr": 26.12}, "how_its_cells_were_made": "The learned potential PET-MAD-S 1.6 cooled 6 melts of about 100 atoms (starting temperature 3600 to 4200 K) at 79 to 92 K/ps, with its pressure corrected to DFT's, to 45% of their starting temperature, and then to 300 K in a few ps. VASP, in r²SCAN+rVV10 without spin, then relaxed each glass's atoms and volume at 0 K. Springs kept the hot anions from pairing. So fast a quench leaves more disorder than a real glass has, and the composition may really crystallise or unmix.", "cell": "Number 2 of 6. One cell's values scatter about the glass's.", "atoms_in_the_cell": {"O": 65, "Si": 5, "Sr": 3, "Zr": 26}, "structure": {"method": "A learned potential's quench, last relaxed in r²SCAN+rVV10 by our DFT code.", "cubic_cell_side_angstrom": 10.814, "positions_angstrom": {"O": [[0.15, 4.2, 3.52], [3.48, 10.34, 9.64], [6.61, 2.34, 7.89], [9.15, 4.84, 6.1], [8.61, 5.28, 10.31], [4.98, 0.52, 7.05], [10.63, 2.25, 8.77], [1.19, 0.08, 6.88], [0.93, 9.41, 2.99], [0.77, 1.4, 4.63], [2.95, 9.3, 5.94], [2.9, 4.27, 0.26], [7.58, 7.39, 1.05], [5.03, 8.9, 7.31], [3.68, 9.16, 1.35], [3.26, 10.7, 3.51], [8.2, 4.05, 8.33], [8.97, 5.46, 2.05], [2.69, 5.81, 8.1], [9.12, 1.58, 6.39], [2.67, 5.14, 3.5], [3.28, 7.68, 3.4], [1.99, 6.68, 5.57], [2.04, 8.65, 8.32], [1.05, 3.6, 6.21], [10.76, 4.91, 8.62], [9.75, 8.44, 2.03], [7.78, 7.28, 7.19], [0.14, 2.98, 0.99], [6.42, 1.81, 5.24], [2.95, 1.82, 7.99], [5.73, 1.79, 10.27], [0.77, 6.88, 3.21], [4.54, 3.2, 3.58], [10.53, 7.08, 7.22], [0.0, 8.93, 5.07], [5.7, 8.57, 2.54], [4.68, 3.85, 8.82], [7.15, 4.94, 3.78], [8.35, 2.37, 10.52], [3.74, 6.92, 0.75], [1.98, 0.25, 1.1], [9.82, 0.54, 2.09], [4.56, 0.92, 1.69], [8.48, 9.63, 4.06], [4.24, 7.4, 9.13], [6.7, 3.49, 1.2], [6.76, 10.12, 8.7], [7.2, 10.09, 6.09], [4.77, 6.67, 5.6], [5.93, 5.45, 10.43], [7.53, 10.3, 0.61], [9.35, 7.18, 4.28], [9.58, 9.63, 7.43], [6.09, 4.25, 6.19], [10.48, 10.34, 9.96], [6.77, 0.56, 2.99], [3.64, 4.13, 5.87], [0.33, 5.43, 0.42], [0.92, 8.25, 10.8], [9.33, 7.59, 9.55], [3.45, 1.59, 5.35], [1.99, 2.67, 2.63], [5.21, 6.13, 2.61], [8.89, 2.55, 3.92]], "Si": [[4.39, 7.6, 2.18], [6.07, 10.14, 7.28], [2.2, 6.64, 3.96], [10.6, 8.22, 3.54], [3.35, 10.64, 1.9]], "Sr": [[3.28, 1.94, 10.42], [6.65, 8.02, 9.62], [8.6, 0.64, 8.85]], "Zr": [[6.81, 1.39, 0.99], [2.93, 8.51, 10.29], [6.92, 5.42, 1.66], [2.38, 3.17, 4.59], [8.99, 5.97, 8.14], [7.55, 9.15, 2.22], [3.13, 10.61, 7.68], [1.63, 10.26, 4.82], [8.83, 8.53, 5.98], [3.98, 5.46, 9.86], [8.03, 0.75, 4.63], [6.66, 3.56, 9.71], [3.63, 7.52, 6.92], [4.89, 1.34, 3.85], [7.76, 3.28, 6.48], [1.55, 4.47, 1.71], [0.02, 8.77, 8.71], [9.71, 6.78, 0.6], [1.08, 5.46, 7.07], [0.18, 10.08, 1.07], [9.98, 3.65, 10.16], [4.65, 2.67, 7.05], [10.64, 2.18, 2.9], [0.29, 1.85, 6.91], [9.2, 5.11, 4.04], [5.15, 5.04, 4.55]]}}, "density": {"method": "The volume that VASP's r²SCAN+rVV10 gave after the learned potential's quench.", "known_error": "It was 4% from the measured density (root mean square) in 45 oxide glasses and dense films.", "g_per_cm3": 5.01}, "thermal_conductivity": {"method": "Calculated by the harmonic theory of Allen and Feldman, in r²SCAN+rVV10 without spin, by our plane-wave PAW DFT code. That relaxed the cell's atoms again at its volume, to 0.003 eV/Å, and found its force constants by perturbation theory, at 500 eV and Γ. They were interpolated to 4×4×4 wavevectors, with the long-ranged forces of the Born charges. A mode's diffusivity sums its couplings to the others by the heat flux, and we gave that sum's delta function a Gaussian's standard deviation of 1.2 meV, which is four spacings of the lower half of the modes. The modes have Bose–Einstein statistics, and the structure is frozen at every temperature. Anharmonicity, the long free paths of sound waves, any electrons' heat and a film's interfaces are left out.", "known_error": "It usually reads low, and it failed its check on films. For about 55 bulk oxide glasses at room temperature, it gave a median 0.8 of the measured value, and 0.65 to 1.1 for eight in ten. About a quarter of those were measured as diffusivities, which we multiplied by our own heat capacities. For 19 oxide and nitride films the median was 0.8 too, but that range was 0.5 to 1.6, and it predicted the changes between one laboratory's films no better than assuming none. In–Zn and In–Ga–Zn oxides read 0.45 to 0.75, and no oxide of Hf or Zr could be checked. Other temperatures are nearly unchecked, and the cold values can be much lower still, as Si₃N₄'s was at 100 K.", "at_300_k_w_per_m_k": 0.925, "along_x_y_and_z_at_300_k_w_per_m_k": [0.863, 0.947, 0.964], "by_temperature_w_per_m_k": {"100 K": 0.451, "150 K": 0.632, "200 K": 0.764, "250 K": 0.858, "300 K": 0.925, "400 K": 1.01, "500 K": 1.05, "600 K": 1.08}}, "dielectric_response": {"method": "Perturbation theory in r²SCAN+rVV10 by our DFT code, on a shifted 2×2×2 mesh, with the ions' part from the harmonic modes at Γ. One soft mode can dominate that part in a cell.", "known_error": "These weren't themselves checked against measurements. In 356 oxide cells both constants were a median 2% above those of a method in VASP, whose static constant erred by about 25% against measured oxides. That one was 1.6 to 1.8 times too high for five of nine films with much La or Zr, and only 0.4 to 0.6 of the four highest measured constants, those of Nb₂O₅, SrTa₂O₆, LaLuO₃ and a bismuth borate.", "electronic_dielectric_constant": 4.2, "static_dielectric_constant": 17.3, "mean_born_charges_e": {"O": -2.4, "Si": 3.75, "Sr": 2.65, "Zr": 4.97}}, "run_times": ["r²SCAN+rVV10 relaxation, perturbation theory with a field and Allen–Feldman sums in our DFT code (99 atoms): 554 s on 16 vCPUs (AMD EPYC)."]}